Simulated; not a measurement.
{"series": "Wet etching of Si(SiH₃)(CH₃)(OH)–H, with 3 further water molecules", "what_changes": "the etchant", "about": "These values are gathered from the members' own records, and the series may have further members that aren't given here. A pair of members is compared in the methods that have both. The methods disagree on it if two put it in opposite orders, each by more than any stated margin, and it's otherwise too close to tell if one is within that margin. Signs are counted likewise. A percentage is null where the mean size is within the margin. Agreement between methods doesn't show that they're right.", "quantities": [{"quantity": "the free-energy barrier at 25 °C, in kJ/mol, as the largest rise from the separate reactants, their complex or an intermediate", "methods_and_checks": ["Each cluster is a free molecule, whose name gives the bond that breaks after a dash, or as atoms 1 and 2 of its SMILES, and one step's rate isn't a film's etch rate. The functionals' values are def2-TZVPD single points by PySCF 2.15.1, in SMD water unless another continuum is named, on B3LYP-D4's structures, which a learned potential proposed, and with B3LYP-D4's vibrations. Any CCSD(T) is Psi4 1.11's DLPNO, with MP2's correction to the basis limit and ωB97M-V's solvation. The separate reactants are the cluster alone, and the etchant with its waters, each at 1 mol/L but for water, which is pure. Every method's barrier is along the path whose top is the lowest found by ωB97M-V, though it may start from a minimum beside that path, and every method's highest free energy is on that same path, which needn't be the lowest by the other methods. These calculations missed their check against measurements. ωB97M-V's barriers are 13 kJ/mol (17%) off on average for molecules in water, and order 49 of 53 clearly different pairs rightly, but its differences are about as far off as the measured ones are large. Against films' etch rates it's 27 kJ/mol (30%) off for Si, Ge and their compounds, and 44 (54%) too low for metals' oxides. It orders only 24 of 35 clear pairs of films rightly, and wrongly makes nitride faster than silica in dilute HF, and Ge slower than Si in H₂O₂.", {"for": ["OH⁻"], "about": "Water's own path also runs in such a bath, so a barrier above water's doesn't mean that this etchant slows the step."}, {"for": ["H₂O₂, as an oxidant", "HO₂⁻, as an oxidant", "peracetic acid, as an oxidant"], "about": "In our oxidations by peroxides, ωB97M-V is on average 14 kJ/mol (about 12% of the barrier) above CCSD(T) at 100 highest saddles whose O–O is over 1.7 Å, by up to 49, but on average level with it at 292 shorter ones. So a barrier with a long O–O is probably too high, and its choice between two mechanisms with unlike O–O lengths is unreliable."}, {"for": ["H₂O₂, as an oxidant", "HO₂⁻, as an oxidant", "peracetic acid, as an oxidant"], "about": "The products' complex is the lowest oxidised form that was found, which may lie further steps beyond the last saddle."}], "members": [{"member": "water", "note": "Associative.", "ωB97M-V": 120.1, "PBE0-D3(BJ)": 108.4, "r²SCAN-D4": 99.0, "LC-ωPBE-D3(BJ)": 118.8, "CCSD(T)": 133.8, "ωB97M-V in C-PCM": 132.6}, {"member": "OH⁻", "note": "Associative.", "ωB97M-V": 53.6, "PBE0-D3(BJ)": 58.5, "r²SCAN-D4": 53.6, "LC-ωPBE-D3(BJ)": 59.8, "CCSD(T)": 66.1, "ωB97M-V in C-PCM": 52.1}, {"member": "HF", "note": "Associative.", "ωB97M-V": 71.0, "PBE0-D3(BJ)": 69.7, "r²SCAN-D4": 63.0, "LC-ωPBE-D3(BJ)": 74.5, "CCSD(T)": 84.1, "ωB97M-V in C-PCM": 77.3}, {"member": "F⁻", "note": "Associative.", "ωB97M-V": 82.7, "PBE0-D3(BJ)": 80.5, "r²SCAN-D4": 71.0, "LC-ωPBE-D3(BJ)": 94.3, "CCSD(T)": 92.9, "ωB97M-V in C-PCM": 74.1}, {"member": "HF₂⁻", "note": "Associative.", "ωB97M-V": 69.8, "PBE0-D3(BJ)": 69.8, "r²SCAN-D4": 63.3, "LC-ωPBE-D3(BJ)": 79.1, "CCSD(T)": 78.6, "ωB97M-V in C-PCM": 69.1}, {"member": "H₂O₂, as an oxidant", "note": "Oxidation in several steps. Its record lists a doubt.", "ωB97M-V": 121.1, "PBE0-D3(BJ)": 104.8, "r²SCAN-D4": 81.4, "LC-ωPBE-D3(BJ)": 131.0, "CCSD(T)": 125.6, "ωB97M-V in C-PCM": 121.0}, {"member": "HO₂⁻, as an oxidant", "note": "Oxidation in several steps.", "ωB97M-V": 74.2, "PBE0-D3(BJ)": 63.1, "r²SCAN-D4": 39.6, "LC-ωPBE-D3(BJ)": 101.0, "CCSD(T)": 62.0, "ωB97M-V in C-PCM": 63.7}, {"member": "peracetic acid, as an oxidant", "note": "Oxidation in several steps.", "ωB97M-V": 108.8, "PBE0-D3(BJ)": 96.8, "LC-ωPBE-D3(BJ)": 126.1, "ωB97M-V in C-PCM": 115.0}]}, {"quantity": "the path's highest free energy above the separate reactants at 25 °C, in kJ/mol", "methods_and_checks": ["Each cluster is a free molecule, whose name gives the bond that breaks after a dash, or as atoms 1 and 2 of its SMILES, and one step's rate isn't a film's etch rate. The functionals' values are def2-TZVPD single points by PySCF 2.15.1, in SMD water unless another continuum is named, on B3LYP-D4's structures, which a learned potential proposed, and with B3LYP-D4's vibrations. Any CCSD(T) is Psi4 1.11's DLPNO, with MP2's correction to the basis limit and ωB97M-V's solvation. The separate reactants are the cluster alone, and the etchant with its waters, each at 1 mol/L but for water, which is pure. Every method's barrier is along the path whose top is the lowest found by ωB97M-V, though it may start from a minimum beside that path, and every method's highest free energy is on that same path, which needn't be the lowest by the other methods. These calculations missed their check against measurements. ωB97M-V's barriers are 13 kJ/mol (17%) off on average for molecules in water, and order 49 of 53 clearly different pairs rightly, but its differences are about as far off as the measured ones are large. Against films' etch rates it's 27 kJ/mol (30%) off for Si, Ge and their compounds, and 44 (54%) too low for metals' oxides. It orders only 24 of 35 clear pairs of films rightly, and wrongly makes nitride faster than silica in dilute HF, and Ge slower than Si in H₂O₂.", {"for": ["OH⁻"], "about": "Water's own path also runs in such a bath, so a barrier above water's doesn't mean that this etchant slows the step."}, {"for": ["H₂O₂, as an oxidant", "HO₂⁻, as an oxidant", "peracetic acid, as an oxidant"], "about": "In our oxidations by peroxides, ωB97M-V is on average 14 kJ/mol (about 12% of the barrier) above CCSD(T) at 100 highest saddles whose O–O is over 1.7 Å, by up to 49, but on average level with it at 292 shorter ones. So a barrier with a long O–O is probably too high, and its choice between two mechanisms with unlike O–O lengths is unreliable."}, {"for": ["H₂O₂, as an oxidant", "HO₂⁻, as an oxidant", "peracetic acid, as an oxidant"], "about": "The products' complex is the lowest oxidised form that was found, which may lie further steps beyond the last saddle."}], "members": [{"member": "water", "ωB97M-V": 120.1, "PBE0-D3(BJ)": 108.4, "r²SCAN-D4": 99.0, "LC-ωPBE-D3(BJ)": 118.8, "CCSD(T)": 133.8, "ωB97M-V in C-PCM": 132.6}, {"member": "OH⁻", "ωB97M-V": 46.9, "PBE0-D3(BJ)": 49.9, "r²SCAN-D4": 42.4, "LC-ωPBE-D3(BJ)": 56.4, "CCSD(T)": 56.8, "ωB97M-V in C-PCM": 41.7}, {"member": "HF", "ωB97M-V": 71.0, "PBE0-D3(BJ)": 69.7, "r²SCAN-D4": 63.0, "LC-ωPBE-D3(BJ)": 74.5, "CCSD(T)": 84.1, "ωB97M-V in C-PCM": 77.3}, {"member": "F⁻", "ωB97M-V": 82.7, "PBE0-D3(BJ)": 80.5, "r²SCAN-D4": 71.0, "LC-ωPBE-D3(BJ)": 94.3, "CCSD(T)": 92.9, "ωB97M-V in C-PCM": 74.1}, {"member": "HF₂⁻", "ωB97M-V": 69.8, "PBE0-D3(BJ)": 69.8, "r²SCAN-D4": 63.3, "LC-ωPBE-D3(BJ)": 79.1, "CCSD(T)": 78.6, "ωB97M-V in C-PCM": 69.1}, {"member": "H₂O₂, as an oxidant", "ωB97M-V": 121.1, "PBE0-D3(BJ)": 104.8, "r²SCAN-D4": 81.4, "LC-ωPBE-D3(BJ)": 131.0, "CCSD(T)": 125.6, "ωB97M-V in C-PCM": 121.0}, {"member": "HO₂⁻, as an oxidant", "ωB97M-V": 74.2, "PBE0-D3(BJ)": 63.1, "r²SCAN-D4": 39.6, "LC-ωPBE-D3(BJ)": 101.0, "CCSD(T)": 62.0, "ωB97M-V in C-PCM": 63.7}, {"member": "peracetic acid, as an oxidant", "ωB97M-V": 108.8, "PBE0-D3(BJ)": 96.8, "LC-ωPBE-D3(BJ)": 126.1, "ωB97M-V in C-PCM": 115.0}]}, {"quantity": "the free energy of the whole reaction with the neutral reagent, between separate molecules with no explicit water at 25 °C, in kJ/mol", "methods_and_checks": ["Each cluster is a free molecule, whose name gives the bond that breaks after a dash, or as atoms 1 and 2 of its SMILES, and one step's rate isn't a film's etch rate. The functionals' values are def2-TZVPD single points by PySCF 2.15.1, in SMD water unless another continuum is named, on B3LYP-D4's structures, which a learned potential proposed, and with B3LYP-D4's vibrations. Any CCSD(T) is Psi4 1.11's DLPNO, with MP2's correction to the basis limit and ωB97M-V's solvation. The separate reactants are the cluster alone, and the etchant with its waters, each at 1 mol/L but for water, which is pure.", "Against eight measured equilibria, ωB97M-V's net reactions are 28 kJ/mol (109%) too favourable for the four in which HF replaces a borate's OH, and 6 (47%) off on average for the rest.", {"for": ["HF"], "about": "Against the NBS tables (Wagman et al., J. Phys. Chem. Ref. Data 11, Suppl. 2, 1982), ωB97M-V in SMD hydrates a lone HF 14 kJ/mol (43%) too weakly, and a water 4 kJ/mol (16%) too strongly, which by itself makes the side with HF too high."}], "members": [{"member": "water", "ωB97M-V": -84.1, "PBE0-D3(BJ)": -76.2, "r²SCAN-D4": -89.0, "LC-ωPBE-D3(BJ)": -79.8, "CCSD(T)": -82.0, "ωB97M-V in C-PCM": -91.3}, {"member": "HF", "ωB97M-V": -121.9, "PBE0-D3(BJ)": -111.9, "r²SCAN-D4": -128.1, "LC-ωPBE-D3(BJ)": -116.5, "CCSD(T)": -119.6, "ωB97M-V in C-PCM": -126.5}, {"member": "H₂O₂, as an oxidant", "ωB97M-V": -441.6, "PBE0-D3(BJ)": -434.5, "r²SCAN-D4": -438.2, "LC-ωPBE-D3(BJ)": -441.8, "CCSD(T)": -452.4, "ωB97M-V in C-PCM": -438.8}, {"member": "peracetic acid, as an oxidant", "ωB97M-V": -445.0, "PBE0-D3(BJ)": -435.5, "r²SCAN-D4": -432.1, "LC-ωPBE-D3(BJ)": -446.2, "CCSD(T)": -453.0, "ωB97M-V in C-PCM": -440.3}], "agreement": {"margin": 4.0, "all methods": {"on_each_member's_sign": {"agree": 4, "disagree": 0}, "on_each_pair's_order": {"agree": 5, "disagree": 1}}, "PBE0-D3(BJ) against ωB97M-V": {"on_each_member's_sign": {"agree": 4, "disagree": 0}, "on_each_pair's_order": {"agree": 5, "disagree": 0, "too_close_to_tell": 1}, "mean_difference": 8.63, "mean_absolute_difference_as_percent_of_the_mean_size": 3.2, "mean_absolute_difference_in_changes_between_members_as_percent_of_their_mean_size": 0.7}, "r²SCAN-D4 against ωB97M-V": {"on_each_member's_sign": {"agree": 4, "disagree": 0}, "on_each_pair's_order": {"agree": 5, "disagree": 0, "too_close_to_tell": 1}, "mean_difference": 1.3, "mean_absolute_difference_as_percent_of_the_mean_size": 2.5, "mean_absolute_difference_in_changes_between_members_as_percent_of_their_mean_size": 4.7}, "LC-ωPBE-D3(BJ) against ωB97M-V": {"on_each_member's_sign": {"agree": 4, "disagree": 0}, "on_each_pair's_order": {"agree": 5, "disagree": 0, "too_close_to_tell": 1}, "mean_difference": 2.08, "mean_absolute_difference_as_percent_of_the_mean_size": 1.0, "mean_absolute_difference_in_changes_between_members_as_percent_of_their_mean_size": 1.7}, "CCSD(T) against ωB97M-V": {"on_each_member's_sign": {"agree": 4, "disagree": 0}, "on_each_pair's_order": {"agree": 5, "disagree": 0, "too_close_to_tell": 1}, "mean_difference": -3.6, "mean_absolute_difference_as_percent_of_the_mean_size": 2.1, "mean_absolute_difference_in_changes_between_members_as_percent_of_their_mean_size": 3.5}, "ωB97M-V in C-PCM against ωB97M-V": {"on_each_member's_sign": {"agree": 4, "disagree": 0}, "on_each_pair's_order": {"agree": 5, "disagree": 0, "too_close_to_tell": 1}, "mean_difference": -1.07, "mean_absolute_difference_as_percent_of_the_mean_size": 1.8, "mean_absolute_difference_in_changes_between_members_as_percent_of_their_mean_size": 3.1}}}]}